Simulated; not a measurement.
{"formula": "Sr5Ca2Zn", "space_group": "Pbam", "property": "Bader charges", "method": {"name": "r²SCAN, with Bader's analysis of the density", "program": "our DFT code", "known_error": "In our tests on over 100 crystals, our DFT code's and VASP's mean charges of an element differed by 0.01 e in the median, and by about 0.3 e at most, in perchlorates, where our DFT code's match a calculation with all the electrons."}, "notes": ["Sites are numbered by element in the order of the structure's list, and are given only where an element's atoms differ by 0.05 e or more.", "A Bader charge is not an oxidation state: in a salt it's usually smaller, and in an alloy it also counts how the atoms share the space.", "Our own script averages the atoms' charges, and gives any maximum of the density on a bond between two like atoms of a non-metal or metalloid to those atoms."], "caution": "Some of these results are doubtful; see the notes after them.", "structure": {"cell": {"a": 9.783, "b": 18.616, "c": 4.071}, "sites": [["Sr", "2a", 0, 0, 0], ["Sr", "4g", 0.0072, 0.2253, 0], ["Sr", "4h", 0.1926, 0.3968, 0.5], ["Ca", "4h", 0.1838, 0.6014, 0.5], ["Zn", "2c", 0, 0.5, 0]], "relaxed_in": "r²SCAN", "starting_structure": "a calculated one from the Alexandria database"}, "values": {"mean_charges_e": null}, "ground_state": {"method": "r²SCAN", "program": "our DFT code", "energy_above_hull_meV_per_atom": 56, "magnetic_order": "antiferromagnetic"}, "notes_on_the_results": {"notes": ["A run for this analysis departs from the ground state's: a moment differs by 0.17 μB. So one of the two isn't converged, or they are in different states. For that reason its figures, which follow, don't count as the crystal's values.", "Bader charges, in e, as each element's mean: Sr +0.47, Ca +0.17 and Zn −2.43.", "The density has maxima away from the nuclei, whose 0.27 electrons per formula unit belong to no atom.", "Where an element's atoms differ, their charges by site are: Sr1 +0.60, Sr2 +0.35 and Sr3 +0.52.", "The atoms' regions have mean volumes, in Å³, of: Sr 43.3, Ca 44.7 and Zn 59.4.", "The remaining notes are on the crystal's structure and ground state.", "Only some starts reach its moments, and DFT often gives such a metal moments that the real one lacks, so this one's may not be real."]}, "run_times": {"this_property": ["Our DFT code, r²SCAN single point with Bader charges, 2 runs (16 atoms, 128 k-points, spin-polarised): 7.7 to 35 min each on 16 vCPUs (AMD EPYC)."]}}